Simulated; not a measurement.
{"formula": "Sr2CrO3Br", "space_group": "P4/nmm", "property": "effective masses", "method": {"name": "r²SCAN+U+rVV10 without spin–orbit coupling or phonons, as the bare bands' conductivity masses, averaged over each edge's carriers at 300 K", "program": "The DFT code and BoltzTraP2 26.3.1"}, "notes": ["A carrier's mass is the harmonic mean over directions.", "The distance to the next band is the least at one k-point, among the states within 0.1 eV of the edge.", "The masses are averaged over magnetic domains.", "The moments are held in their order, which a real crystal may have lost at 300 K. Another order, even of nearly the same energy, can halve or double a heavy mass.", "Values are capped at 50 mₑ. A heavier mass is only rough, and the interpolation's noise can make it far too light.", "These masses can depend strongly on the U, and with the same U two codes differed by a quarter in one of our tests. Real carriers in such a crystal may hop as small polarons, which are left out.", "The remaining notes are on the crystal's structure and ground state.", "In our tests on oxides, the gap in r²SCAN with a U missed measured ones by 0.5 eV on average, and was about as often too wide as too narrow.", "r²SCAN+U+rVV10 can choose the wrong magnetic order, or give one to a crystal that really has none."], "caution": "Some of these results are doubtful; see the notes after them.", "structure": {"origin_choice": 2, "cell": {"a": 3.935, "c": 14.84}, "sites": [["Sr", "2c", 0.25, 0.25, 0.0901], ["Sr", "2c", 0.25, 0.25, 0.3222], ["Cr", "2c", 0.25, 0.25, 0.8001], ["O", "2c", 0.25, 0.25, 0.9267], ["O", "4f", 0.75, 0.25, 0.2157], ["Br", "2c", 0.25, 0.25, 0.5867]], "relaxed_in": "r²SCAN+U+rVV10 (U = 1 eV on Cr)", "starting_structure": "a calculated one, made by putting other elements into a structure from the Materials Project or the Crystallography Open Database and relaxing it with the learned potential PET-OMat"}, "values": {"electron_mass_mₑ": 3.7, "electron_masses_by_direction_mₑ": {"in the ab plane": 4.7, "along c": 2.6}, "electron_density_of_states_mass_mₑ": 3.8, "effective_density_of_conduction_states_at_300_K_per_cm3": 1.8e+20, "distance_to_the_next_conduction_band_of_its_spin_eV": 0.01, "hole_mass_mₑ": 3.7, "hole_masses_by_direction_mₑ": {"in the ab plane": 2.5, "along c": "over 50"}, "hole_density_of_states_mass_mₑ": 6.6, "effective_density_of_valence_states_at_300_K_per_cm3": 4.2e+20, "distance_to_the_next_valence_band_of_its_spin_eV": 0.0}, "ground_state": {"method": "r²SCAN+U+rVV10", "program": "dft", "energy_above_hull_meV_per_atom": 0, "magnetic_order": "antiferromagnetic"}, "notes_on_the_results": {"notes": ["Holes: 2.49 mₑ in the ab plane and over 5800 along c, with a harmonic mean of 3.74. Their density-of-states mass, with all bands and valleys, is 6.56 mₑ. At the edge's own wavevector, the next band of its spin lies 0.02 eV lower. Among the states within 0.1 eV of the edge, that vertical distance falls to zero.", "The magnetic cell is twice as large as the crystal's primitive cell. That folds the bands, so the next band can be the same one, brought from another wavevector."], "on_the_method": {"known_error": "We have no test on magnets or on bands as narrow as its electrons' and holes', whose masses depend strongly on the functional and the U, and whose real carriers often hop as small polarons."}}, "run_times": {"this_property": ["r²SCAN+U+rVV10 single point with band energies, 7 runs (28 atoms, 100 k-points, spin-polarised): from 13 s (bands at 1 k-point) to 2.9 min (bands at 320 k-points) on 16 vCPUs, summing to 8.7 min.", "BoltzTraP2, band interpolation and Boltzmann transport (28 atoms, 16 bands, 458 irreducible k-points): 21 s on 4 vCPUs (AMD EPYC).", "Together these used 2.3 vCPU-hours."]}}